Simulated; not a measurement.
{"series": "The Al vacancy on Al3Lu (L12)", "what_changes": "the face", "about": "These values are gathered from the members' own records, and the series may have further members that aren't given here. A pair of members is compared in the methods that have both. The methods disagree on it if two put it in opposite orders, each by more than any stated margin, and it's otherwise too close to tell if one is within that margin. Signs are counted likewise. A percentage is null where the mean size is within the margin. Agreement between methods doesn't show that they're right.", "quantities": [{"quantity": "its migration barrier in the easiest direction, in eV", "methods_and_checks": ["Plane-wave DFT, on the structures of each member's meta-GGA, which began from a learned potential's search. PBEsol and RPBE are single points. A migration barrier is the highest saddle of the lowest route found on which the defect advances without end, over the lowest form that has the same atoms, which needn't lie on that route. The faces are bare and relaxed, and are ideal cuts unless a note says otherwise. A plane's energy here is the mean of an ideal cut's two sides, so a single face of another plane can be lower. This method missed its lab check. The main method differed from 11 measured barriers of a metal's own adatom, on faces of Al, Cu, Ir, Rh and W, by 22% on average (9 too high), and gave no value for 1 more. Our limit for passing is 20%. Vacancies, formation energies and compounds' faces are unchecked."], "members": [{"member": "(100)", "note": "Its cell has 80 sites.", "r²SCAN": 2.67, "PBEsol": 2.49, "RPBE": 2.34}, {"member": "(110)", "note": "Its cell has 84 sites. From the route's own lowest form its barrier is 0.59 eV in r²SCAN. In r²SCAN the Al adatom on (110) forms for under 0.15 eV, so in equilibrium this face wouldn't stay as it was cut.", "r²SCAN": 0.64, "PBEsol": 0.66, "RPBE": 0.6}, {"member": "(111)", "note": "Its cell has 60 sites. From the route's own lowest form its barrier is 1.04 eV in r²SCAN. In r²SCAN the Al adatom on (111) forms for under 0.15 eV, so in equilibrium this face wouldn't stay as it was cut.", "r²SCAN": 1.22, "PBEsol": 1.12, "RPBE": 1.06}], "agreement": {"margin": 0.05, "all methods": {"on_each_member's_sign": {"agree": 3, "disagree": 0}, "on_each_pair's_order": {"agree": 3, "disagree": 0}}, "PBEsol against r²SCAN": {"on_each_member's_sign": {"agree": 3, "disagree": 0}, "on_each_pair's_order": {"agree": 3, "disagree": 0}, "mean_difference": -0.0867, "mean_absolute_difference_as_percent_of_the_mean_size": 6.6, "mean_absolute_difference_in_changes_between_members_as_percent_of_their_mean_size": 9.9}, "RPBE against r²SCAN": {"on_each_member's_sign": {"agree": 3, "disagree": 0}, "on_each_pair's_order": {"agree": 3, "disagree": 0}, "mean_difference": -0.177, "mean_absolute_difference_as_percent_of_the_mean_size": 11.7, "mean_absolute_difference_in_changes_between_members_as_percent_of_their_mean_size": 14.3}}}, {"quantity": "its activation energy in the easiest direction, with its effective formation from the bulk at the exact composition, in eV", "methods_and_checks": ["Plane-wave DFT, on the structures of each member's meta-GGA, which began from a learned potential's search. PBEsol and RPBE are single points. A migration barrier is the highest saddle of the lowest route found on which the defect advances without end, over the lowest form that has the same atoms, which needn't lie on that route. The faces are bare and relaxed, and are ideal cuts unless a note says otherwise. A plane's energy here is the mean of an ideal cut's two sides, so a single face of another plane can be lower. This method missed its lab check. The main method differed from 11 measured barriers of a metal's own adatom, on faces of Al, Cu, Ir, Rh and W, by 22% on average (9 too high), and gave no value for 1 more. Our limit for passing is 20%. Vacancies, formation energies and compounds' faces are unchecked."], "members": [{"member": "(100)", "note": "Its cell has 80 sites.", "r²SCAN": 3.94, "PBEsol": 3.68, "RPBE": 3.43}, {"member": "(110)", "note": "Its cell has 84 sites. From the route's own lowest form its barrier is 0.59 eV in r²SCAN. In r²SCAN the Al adatom on (110) forms for under 0.15 eV, so in equilibrium this face wouldn't stay as it was cut.", "r²SCAN": 0.96, "PBEsol": 1.05, "RPBE": 0.76}, {"member": "(111)", "note": "Its cell has 60 sites. From the route's own lowest form its barrier is 1.04 eV in r²SCAN. In r²SCAN the Al adatom on (111) forms for under 0.15 eV, so in equilibrium this face wouldn't stay as it was cut.", "r²SCAN": 1.93, "PBEsol": 2.06, "RPBE": 1.74}], "agreement": {"margin": 0.05, "all methods": {"on_each_member's_sign": {"agree": 3, "disagree": 0}, "on_each_pair's_order": {"agree": 3, "disagree": 0}}, "PBEsol against r²SCAN": {"on_each_member's_sign": {"agree": 3, "disagree": 0}, "on_each_pair's_order": {"agree": 3, "disagree": 0}, "mean_difference": -0.0133, "mean_absolute_difference_as_percent_of_the_mean_size": 7.0, "mean_absolute_difference_in_changes_between_members_as_percent_of_their_mean_size": 13.1}, "RPBE against r²SCAN": {"on_each_member's_sign": {"agree": 3, "disagree": 0}, "on_each_pair's_order": {"agree": 3, "disagree": 0}, "mean_difference": -0.3, "mean_absolute_difference_as_percent_of_the_mean_size": 13.2, "mean_absolute_difference_in_changes_between_members_as_percent_of_their_mean_size": 10.7}}}]}